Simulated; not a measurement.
{"formula": "Ca3Ag2In9", "space_group": "Immm", "property": "plasma frequency and Fermi velocity", "method": {"name": "r²SCAN", "program": "The DFT code and BoltzTraP2 26.3.1", "known_error": "In our tests on 28 metals, its plasma frequencies missed the measured ones by 13% in the median and were mostly too high, most of all in the magnets Fe and FeSn, at 1.7 and 2.6 times the measured."}, "notes": ["BoltzTraP2 interpolated the bands from 2106 irreducible k-points. The sums over the Fermi surface are at 300 K, without spin–orbit coupling. The plasma frequency is Drude's, unscreened. All electrons are taken to have one mean free path λ, which isn't calculated. Correlations that make electrons heavier are left out."], "structure": {"cell": {"a": 4.733, "b": 10.721, "c": 13.761}, "sites": [["Ca", "2a", 0, 0, 0], ["Ca", "4i", 0, 0, 0.3001], ["Ag", "4h", 0, 0.1736, 0.5], ["In", "2d", 0.5, 0, 0.5], ["In", "8l", 0, 0.287, 0.1426], ["In", "8l", 0, 0.3676, 0.3516]], "relaxed_in": "r²SCAN", "starting_structure": "a calculated one from the Alexandria database"}, "values": {"plasma_frequency_eV": 3.35, "rms_fermi_velocity_1e5_m_per_s": 6.88, "resistivity_times_mean_free_path_1e-16_ohm_m2": 32.9, "lowest_plasma_frequency_eV": 2.56, "highest_plasma_frequency_eV": 4.16, "resistivity_times_mean_free_path_along_best_axis_1e-16_ohm_m2": 22.5, "resistivity_times_mean_free_path_along_worst_axis_1e-16_ohm_m2": 50.8}, "ground_state": {"method": "r²SCAN", "program": "dft", "energy_above_hull_meV_per_atom": 18, "magnetic_order": "none"}, "notes_on_the_results": {"notes": ["The plasma frequency is 4.16 eV along a, 3.13 along c and 2.56 along b, with a root mean square of 3.35. On their own k-mesh, these sums have 0.23 states per eV and atom at the Fermi level.", "The resistivity times λ is 22.5 × 10⁻¹⁶ Ω m² along a, 37.0 along c and 50.8 along b, with a harmonic mean of 32.9."]}, "run_times": {"this_property": ["r²SCAN single point with band energies, 10 runs (14 atoms, 135 k-points): from 14 s (bands at 54 k-points) to 78 s (bands at 1,053 k-points) on 16 vCPUs (AMD EPYC), summing to 7.8 min.", "BoltzTraP2, band interpolation and Boltzmann transport, 5 runs (14 atoms): from 3 s (6 bands, 54 irreducible k-points) to 24 s (7 bands, 2,106 irreducible k-points) on 4 vCPUs (Intel Xeon), summing to 44 s.", "Together these used 2.1 vCPU-hours."]}}